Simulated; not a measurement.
{"formula": "K2Pt(CN)6", "space_group": "P-31m", "property": "Seebeck coefficient against doping and temperature", "of": {"carriers": "electrons"}, "method": {"name": "Boltzmann equation at a constant relaxation time, on HSE06's bands with spin–orbit coupling, as our own script fitted them to its levels and r²SCAN's", "program": "The DFT code and BoltzTraP2 26.3.1", "known_error": "In our only tests with gaps over 1 eV in r²SCAN, on three oxides and TiCoSb, whose gaps reach 2.2 eV, it fell short of all 14 measured coefficients, typically by a third."}, "notes": ["BoltzTraP2 interpolated the bands from 24 k-points that symmetry leaves distinct, and misses further points near the edges by about 1 meV.", "Each mass is that of one parabolic band with as many electrons and the same conductivity or Seebeck coefficient.", "The values without an axis are for grains of all orientations side by side.", "While one sign of carrier conducts, the coefficient depends on how the relaxation time changes with energy, and not on its length. The second set of values has scattering in proportion to the density of states, which in doped crystals missed measurements by more, nearly always falling short, and sometimes had the wrong sign.", "The highest power factor is sought among the dopings of 10¹⁷ to 10²¹ per cm³ that give the coefficient the carriers' own sign, and leave the Fermi level within 0.5 eV of the gap.", "Doping only moves the Fermi level in the static crystal's bands, which is crude at 10²¹ per cm³. Phonon drag and polarons are left out, and whether the crystal can be so doped or so heated isn't calculated.", "The remaining notes are on the crystal's structure and ground state.", "The gap in r²SCAN is typically 20 to 30% too narrow, by our tests."], "caution": "Some of these results are doubtful; see the notes after them.", "values": {"net_doping_per_cm3": [1e+18, 1e+19, 1e+20, 1e+21], "seebeck_coefficient_microvolt_per_K": {"300 K": [-758, -559, -361, -162], "600 K": [-789, -591, -392, -188], "900 K": [-799, -600, -401, -197]}, "seebeck_coefficient_with_scattering_by_density_of_states_microvolt_per_K": {"300 K": [-724, -526, -327, -128], "600 K": [-769, -570, -371, -168], "900 K": [-785, -587, -388, -184]}, "seebeck_coefficient_by_axis_microvolt_per_K": {"a": {"300 K": [-759, -560, -362, -161], "600 K": [-787, -588, -390, -186], "900 K": [-796, -598, -399, -194]}, "c": {"300 K": [-758, -559, -361, -162], "600 K": [-790, -592, -393, -190], "900 K": [-800, -601, -402, -198]}}, "conductivity_over_relaxation_time_1e18_per_ohm_m_s": {"300 K": [0.003, 0.03, 0.3, 2.6], "600 K": [0.0016, 0.016, 0.16, 1.4], "900 K": [0.0011, 0.011, 0.1, 0.95]}, "conductivity_over_relaxation_time_by_axis_1e18_per_ohm_m_s": {"a": {"300 K": [0.0016, 0.016, 0.16, 1.4], "600 K": [0.00086, 0.0086, 0.085, 0.76], "900 K": [0.00056, 0.0056, 0.055, 0.5]}, "c": {"300 K": [0.0059, 0.058, 0.58, 5.1], "600 K": [0.0031, 0.031, 0.31, 2.8], "900 K": [0.0021, 0.021, 0.2, 1.9]}}, "fermi_level_above_the_conduction_band_bottom_eV": {"300 K": [-0.18, -0.12, -0.06, 0.0], "600 K": [-0.42, -0.3, -0.18, -0.05], "900 K": [-0.65, -0.48, -0.3, -0.11]}, "conductivity_mass_in_electron_masses": {"300 K": [9.3, 9.3, 9.4, 11], "600 K": [17, 17, 18, 20], "900 K": [27, 27, 27, 30]}, "seebeck_mass_in_electron_masses": {"300 K": [7.8, 7.7, 7.7, 6.8], "600 K": [4.9, 4.9, 4.9, 4.3], "900 K": [3.5, 3.5, 3.5, 3.1]}, "highest_power_factor_over_relaxation_time_1e10_W_per_m_K2_s": {"300 K": 7.2, "600 K": 5.1, "900 K": 3.7}, "doping_at_that_power_factor_per_cm3": {"300 K": 7e+20, "600 K": 9e+20, "900 K": 9e+20}, "seebeck_coefficient_at_that_power_factor_microvolt_per_K": {"300 K": -195, "600 K": -202, "900 K": -204}, "gap_of_these_bands_eV": 7.2}, "structure": {"cell": {"a": 7.427, "c": 6.701}, "sites": [["K", "2c", "1/3", "2/3", 0], ["Pt", "1b", 0, 0, 0.5], ["C", "6k", 0.2204, 0, 0.3256], ["N", "6k", 0.3457, 0, 0.2233]], "relaxed_in": "r²SCAN", "starting_structure": "a measured one from the Crystallography Open Database"}, "ground_state": {"method": "r²SCAN", "program": "dft", "energy_above_hull_meV_per_atom": 193, "magnetic_order": "none"}, "notes_on_the_results": {"notes": ["The electrons are so heavy that they may hop rather than move in bands, which the calculation assumes.", "The bands are r²SCAN's, corrected by a fit to HSE06's own levels at 27 k-points. Near the edges the fit misses a point that is left out of it by about 1 meV, on average.", "The bands have a gap of 7.20 eV, against a gap of 5.98 eV in r²SCAN with spin–orbit coupling.", "Within 0.3 eV of their bottom, the conduction bands have minima at L (one valley) and at a point near k = (0.33, 0.33, 0.37) (2 valleys, 0.02 eV higher). Here k is in the reciprocal axes of the conventional cell. Valleys with a barrier of under 15 meV between them count as one."]}, "run_times": {"this_property": ["r²SCAN+SOC single point with band energies, 3 runs (15 atoms, 36 k-points): from 8 s (bands at 4 k-points) to 13 s (bands at 24 k-points) on 16 vCPUs (AMD EPYC), summing to 33 s.", "Gaussian-process model of a hybrid's correction to the bands, 2 runs: 1 s each on 4 vCPUs (Intel Xeon).", "HSE06+SOC single point with band energies (15 atoms, 12 k-points, bands at 23 k-points, light settings): 2.6 min on 16 vCPUs (AMD EPYC).", "BoltzTraP2, band interpolation and Boltzmann transport (15 atoms, 15 bands, 24 irreducible k-points): 6 s on 4 vCPUs (Intel Xeon).", "BoltzTraP2, band interpolation and search for valleys (15 atoms, 15 bands, 24 irreducible k-points): 2 s on 4 vCPUs (Intel Xeon).", "Together these used 52 vCPU-minutes."]}}